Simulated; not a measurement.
{"formula": "Fe3O4", "space_group": "Fd-3m", "property": "relaxed structure and ground state", "method": {"name": "rev-vdW-DF2", "program": "VASP 6.6.1", "in_general": "The crystal is relaxed with density functional theory in VASP, a plane-wave PAW code, using rev-vdW-DF2, a nonlocal van der Waals functional, with spin. DFT starts from a learned potential's guess (PET-MAD or PET-OMat) where that lies near the starting structure, and from the starting structure too where the guess goes far. A few collinear magnetic orders are tried wherever a moment survives, and the relaxation keeps the starting symmetry unless such an order lowers it. All this is at 0 K, for perfectly ordered crystals, without zero-point energy, spin–orbit coupling or a Hubbard U. VASP gives the energies, forces and stresses, and our own optimiser moves the atoms and the cell, with the stress corrected for the finite cutoff.", "caveats": ["This functional's exchange is a GGA's, which makes a magnetic insulator's gap far too narrow, or closes it. In our test rev-vdW-DF2 gave NiCl₂ 1.0 eV, where HSE06 gave 4.2.", "The ground state's runs didn't search the filling of the open d or f shell, so a state of lower energy, perhaps with a gap, may have been missed."]}, "notes": ["This functional's exchange is a GGA's, which makes a magnetic insulator's gap far too narrow, or closes it. In our test rev-vdW-DF2 gave NiCl₂ 1.0 eV, where HSE06 gave 4.2."], "values": {"volume_Å3_per_atom": 10.32, "density_g_per_cm3": 5.32, "formation_energy_eV_per_atom": -1.396, "band_gap_eV": 0.0, "magnetic_order": "ferrimagnetic", "net_spin_moment_μB_per_formula_unit": 4.0, "largest_atomic_spin_moment_μB": 3.36}, "structure": {"origin_choice": 2, "cell": {"a": 8.33}, "sites": [["Fe", "8a", 0.125, 0.125, 0.125], ["Fe", "16d", 0.5, 0.5, 0.5], ["O", "32e", 0.2545, 0.2545, 0.2545]], "relaxed_in": "rev-vdW-DF2", "starting_structure": "a measured one from the Crystallography Open Database", "before_relaxation": {"space_group": "Fd-3m", "origin_choice": 2, "cell": {"a": 8.395}, "sites": [["Fe", "8a", 0.125, 0.125, 0.125], ["Fe", "16d", 0.5, 0.5, 0.5], ["O", "32e", 0.2546, 0.2546, 0.2546]]}}, "measured": ["Measured at 293 K: a = 8.395 Å (Gatta et al., Physics and Chemistry of Minerals, 2007; COD 9010939). The relaxed volume is 2.3% smaller. In the measured cell, the relaxed fractional coordinates put every atom within 0.01 Å of its measured place."], "notes_on_the_results": {"notes": ["Relaxed Fe₃O₄: space group Fd-3m, 14 atoms in the primitive cell, 10.32 Å³ per atom, 5.32 g/cm³", "Neighbours: Fe1 has 4 O at 1.87 Å [FeO₄ tetrahedron]. Fe2 has 6 O at 2.05 Å [FeO₆ octahedron]. O has 4 Fe (1 at 1.87 and 3 at 2.05 Å). The shortest Fe–Fe distance is 2.95 Å.", "Formation energy: −1.396 eV per atom, from ferromagnetic bcc Fe (space group Im-3m) and O₂ molecules.", "Magnetism: ferrimagnetic, with a net moment of 4.00 μB per formula unit (μ₀M = 0.645 T). Spins are parallel out to 2.95 Å, and opposed in all of the Fe1–Fe2 pairs at 3.45 Å and in none of the Fe1–Fe1 pairs at 3.61 Å. The moments within atomic spheres, whose radii are about 0.4 of each atom's shortest bond and so grow with it, are Fe1 −3.13, Fe2 3.36, O 0.08 μB.", "This is the lowest state found from 19 collinear starts. On the structure relaxed from parallel spins, rougher runs with fewer k-points give the states these energies in meV per Fe, by the share of pairs that are opposed: this order (none of Fe2–Fe2 at 2.98 Å and all of Fe1–Fe2 at 3.50 Å), −423; half of Fe2–Fe2 at 2.98 Å and 3/4 of Fe1–Fe2 at 3.50 Å, −307; half of Fe2–Fe2 at 2.98 Å and half of Fe1–Fe2 at 3.50 Å, −230; parallel, 0. With each relaxed and with the full k-points, this state lies 449 meV per Fe below parallel spins. The list leaves out further states, from −225 up.", "Band gap (rev-vdW-DF2): none, so it is a metal. The density of states at the Fermi level, averaged over about 0.1 eV, is 0.43 per eV per atom. Its spin polarisation is 100%, in favour of the minority spin. It is a half-metal: the majority spin has a gap of 0.61 eV, with the Fermi level 0.20 eV above the gap's lower edge."]}, "run_times": {"this_calculation": ["VASP, rev-vdW-DF2 single point, 23 runs (14 atoms): from 50 s (5×5×5 k-mesh, light settings) to 3.2 min (5×5×5 k-mesh, spin-polarised, light settings) on 16 vCPUs, summing to 48 min.", "VASP, rev-vdW-DF2 single point, 2 runs (28 atoms, spin-polarised, light settings): 2.5 min (64 k-points) and 3.6 min (54 k-points) on 32 vCPUs (AMD EPYC).", "The learned potential PET-OMat, finite-difference Hessian to precondition DFT's relaxation, 2 runs (14 atoms): 10 to 14 s each on 4 vCPUs (AMD EPYC).", "VASP, rev-vdW-DF2 relaxation, 2 runs (14 atoms, 5×5×5 k-mesh, spin-polarised): 5.7 min (4 steps) and 6.5 min (5 steps) on 16 vCPUs.", "VASP, rev-vdW-DF2 single point with band energies (14 atoms, 7×7×7 k-mesh, bands at 49 k-points, spin-polarised): 4.2 min on 16 vCPUs (AMD EPYC).", "Together these used 20 vCPU-hours."]}}